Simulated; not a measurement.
{"formula": "LiO2", "space_group": "Pnnm", "property": "dielectric response", "method": {"name": "r²SCAN finite displacements for the vibrations and the Born charges, by forces and Berry phases, and HSE06 perturbation theory for the electronic permittivity, at 0 K, in its magnetic order and averaged over that order's domains", "program": "dft", "known_error": "In our tests of this method on magnetic insulators in which HSE06 gave a value, most of them with a U, the electronic permittivity was typically 5% from the measured one (12 crystals, whose mean errors reached 10%), and the static one typically 7% (15, many measured at room temperature, whose mean errors reached 21%)."}, "notes": ["Perturbation theory here doesn't take r²SCAN with spin, so the electronic permittivity is HSE06's, on the same structure.", "The indices and the reflectance, at normal incidence, hold well below the gap and above the vibrations, and the polarisability is by Clausius and Mossotti's relation. A single permittivity is a mean over directions, and the single index and the reflectance follow from the mean electronic permittivity. The principal indices are listed lowest first, and the birefringence is their spread.", "Tensors have x along a and y in the plane of a and b, and a Born tensor is that of the atom at its site's listed position, with a row for each direction of the field.", "The listed frequencies are harmonic, at Γ and transverse, with each degenerate set given once. Stability away from Γ wasn't calculated.", "The remaining notes are on the crystal's structure and ground state.", "r²SCAN can choose the wrong magnetic order, or give one to a crystal that really has none."], "caution": "Some of these results are doubtful; see the notes after them.", "values": {"static_permittivity": 6.68, "electronic_permittivity": 2.74, "ionic_permittivity": 3.94, "refractive_index": 1.66, "principal_refractive_indices": [1.591, 1.647, 1.725], "birefringence": 0.134, "reflectance_below_the_gap": 0.061, "electronic_polarisability_Å3_per_formula_unit": 2.35, "static_permittivity_tensor": [[6.91, 0, 0], [0, 4.5, 0], [0, 0, 8.61]], "electronic_permittivity_tensor": [[2.71, 0, 0], [0, 2.53, 0], [0, 0, 2.98]], "born_charges_e": [{"site": "Li", "mean": 1.11, "tensor": [[1.28, -0.25, 0], [0.17, 1.01, 0], [0, 0, 1.05]]}, {"site": "O", "mean": -0.56, "tensor": [[-0.64, 0.01, 0], [0, -0.51, 0], [0, 0, -0.52]]}], "infrared_active_frequencies_cm-1": [224, 251, 272, 362, 370, 423, 439], "permittivity_that_each_adds": [0.03, 1.88, 0.12, 1.23, 0.02, 0.61, 0.06], "other_optical_frequencies_cm-1": [158, 254, 287, 292, 355, 370, 1216, 1247], "highest_polar_longitudinal_frequency_cm-1": 577}, "structure": {"cell": {"a": 4.052, "b": 4.835, "c": 2.741}, "sites": [["Li", "2a", 0, 0, 0], ["O", "4g", 0.1218, 0.4087, 0]], "relaxed_in": "r²SCAN", "starting_structure": "a calculated one from the Alexandria database"}, "ground_state": {"method": "r²SCAN", "program": "dft", "energy_above_hull_meV_per_atom": 40, "magnetic_order": "antiferromagnetic"}, "notes_on_the_results": {"notes": ["Of the 3.94 that the ions add to the mean permittivity, 1.88 comes from the vibration at 251 cm⁻¹ (kinetic energy 82% Li and 18% O), 1.23 from that at 362 cm⁻¹ (84% Li and 16% O) and 0.61 from that at 423 cm⁻¹ (80% Li and 20% O). The polar vibrations' mean frequency, weighted by what each adds and taken over inverse squares, is 296 cm⁻¹.", "The lowest optical vibration's kinetic energy is 84% O and 16% Li, and the highest one's 100% O.", "Where the gap without exact exchange is narrow or closed, as it is here, HSE06's electronic permittivity can be far off.", "Whether it has a gap depends on its magnetic state, since it is a metal in at least one other that was tried.", "The structure's symmetry forbids piezoelectricity.", "A comparison in PBEsol, on the crystal relaxed again, gave no result. In PBEsol the crystal has no gap, so it screens a steady field completely. That relaxation, and any run in PBEsol with phonons or Berry phases, count in this record's times, but not in its values.", "The remaining notes are on the crystal's structure and ground state.", "In r²SCAN, a gap as narrow as this crystal's is often half the real one, or less."]}, "run_times": {"this_property": ["r²SCAN finite-difference Γ-point phonons with their ground state (12 atoms, 352 k-points, spin-polarised): 1.8 min on 16 vCPUs (AMD EPYC).", "r²SCAN single point with Berry-phase polarisation, 10 runs (12 atoms, 8×8×8 k-mesh, spin-polarised): 5 to 23 s each on 16 vCPUs (AMD EPYC), summing to 3.2 min.", "HSE06 single point (12 atoms, 72 k-points, spin-polarised): 12 s on 16 vCPUs (AMD EPYC).", "HSE06 DFPT permittivity and Born charges with their ground state (12 atoms, 72 k-points, further k-points of its own for the field's response, spin-polarised): 2.1 min on 16 vCPUs (AMD EPYC).", "PBEsol single point, 2 runs: 7 s (12 atoms, 96 k-points, spin-polarised) and 8 s (6 atoms, 1,600 k-points) on 4 vCPUs (AMD EPYC).", "PBEsol relaxation, 6 runs (12 atoms): from 9 s (384 k-points, 8 steps) to 20 s (352 k-points, spin-polarised, 12 steps) on 16 vCPUs (AMD EPYC), summing to 85 s.", "PBEsol single point with band energies (6 atoms, 840 k-points, bands at 1,119 k-points): 7 s on 16 vCPUs (AMD EPYC).", "Together these used 2.4 vCPU-hours."]}}